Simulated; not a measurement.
{"formula": "YMgInS4", "space_group": "Imma", "property": "point defect", "of": {"defect": "In on Mg's site"}, "method": {"name": "r²SCAN supercell at one k-point, searched from several starting structures in PBEsol, corrected for its size, and set against HSE06's band edges", "program": "VASP 6.6.1, with our DFT code for the band edges and the permittivity, and pydefect 0.10.1 for the correction"}, "notes": ["Charges from +1 to −1 were calculated, in a supercell of 56 atoms whose images lie 11.0 Å apart. There, at one mean-value k-point, away from Γ, VASP relaxed ten defect structures with PBEsol, and then, with r²SCAN, the best at each charge that the defect held. A relaxation stops, often at its first step in the second functional, once it is predicted to gain under 4 meV more in the first or 8 meV in the second, and that gain is counted. One that runs out of steps may have up to 50 meV left. The size correction (after Kumagai and Oba) uses a static permittivity of 12.4 to 12.7 by axis.", "Only the nearest neighbours are listed, so longer bonds may be left out.", "The remaining notes are on the crystal's structure and ground state.", "The gap in r²SCAN is typically 20 to 30% too narrow, by our tests."], "caution": "Some of these results are doubtful; see the notes after them.", "structure": {"cell": {"a": 7.718, "b": 7.772, "c": 10.917}, "sites": [["Y", "4a", 0, 0, 0], ["Mg", "4c", 0.25, 0.25, 0.25], ["In", "4e", 0, 0.25, 0.6317], ["S", "8h", 0, 0.0213, 0.2485], ["S", "8i", 0.2446, 0.25, 0.0089]], "relaxed_in": "r²SCAN", "starting_structure": "a calculated one from the Alexandria database"}, "values": {"host_band_gap_eV": 1.72, "stable_charges": [1, 0], "further_charges_may_be_stable": true, "transition_levels": [{"charges": "+1/0", "above_valence_band_eV": 1.7, "below_conduction_band_eV": 0.02, "kind": "shallow donor"}], "formation_energy_with_fermi_level_at_valence_band_top_eV": {"+1": -1.75, "0": -0.05}, "formation_energy_with_fermi_level_in_mid_gap_eV": -0.89, "growth_for_these_energies": {"favours_the_defect": "most", "chemical_potentials_from_elements_at_0_K_eV": {"In": -0.24, "Mg": -2.19}, "in_equilibrium_with": ["the phases into which the crystal would decompose, in its place", "solid MgS from the Materials Project", "solid InS from the Materials Project"]}, "opposite_growth": {"chemical_potentials_from_elements_at_0_K_eV": {"In": -1.98, "Mg": -3.35}, "in_equilibrium_with": ["the phases into which the crystal would decompose, in its place", "elemental S", "solid MgS from the Materials Project", "solid MgIn₂S₄ from the Materials Project"], "adds_to_formation_energy_eV": 0.58}}, "ground_state": {"method": "r²SCAN", "program": "our DFT code", "energy_above_hull_meV_per_atom": 28, "magnetic_order": "none"}, "notes_on_the_results": {"notes": ["Aligned by the mean electrostatic potential, HSE06's valence-band top lies 0.41 eV below r²SCAN's, and its conduction-band bottom 0.10 eV above r²SCAN's, whose gap is 1.21 eV with the supercell's settings. Unless it is said below, a deep level stays put while those edges move, so its depth changes by that edge's shift.", "The level (+1/0) is shallow: no deeper state of its electron was found by a search that began in PBEsol, and a hydrogen-like model with a calculated band mass of 0.23 free-electron masses binds it by roughly 0.02 eV.", "At a charge of +1, it has 6 S at 2.65 Å, where Mg had 6 S at 2.63 Å.", "These energies put the crystal 28 meV per atom above its competing phases of other formulas, which is within the functional's error, so it is taken as level with them, which narrows the chemical potentials' range or fixes them.", "At a charge of −1 the extra electrons spread widely from each of the search's usual starting structures that settled in PBEsol, whose conduction band lies too low. So four distorted starting structures were relaxed again at a k-point where that band lies 0.73 eV higher. None gave a settled structure with those electrons localised in the gap. A DX centre isn't ruled out.", "When neutral it costs about nothing, so it mixes freely with the host."], "on_the_method": {"known_error": "This sort of defect wasn't checked systematically, but donors' levels deeper than 0.1 eV were 0.4 eV from measured ones on average, and anion vacancies' 0.6 eV; formation energies were 0.5 eV off for Schottky and Frenkel pairs, nearly all in halides, and a like calculation of neutral oxygen vacancies was 0.8 eV off."}}, "run_times": {"this_property": ["Our DFT code, r²SCAN single point (14 atoms, 3×3×3 k-mesh): 11 s on 4 vCPUs (Intel Xeon).", "Our DFT code, HSE06 single point (14 atoms, 48 k-points): 53 s on 16 vCPUs (Intel Xeon).", "Our DFT code, r²SCAN single point with band energies (14 atoms, 4×4×4 k-mesh, bands at 4 k-points): 18 s on 4 vCPUs (Intel Xeon).", "Our DFT code, r²SCAN DFPT Γ-point phonons, permittivity and Born charges with their ground state (14 atoms, 4×4×4 k-mesh, 5×5×5 k-mesh for the density and further k-points of its own for the field's response): 68 s on 16 vCPUs (AMD EPYC).", "pydefect, finite-size charge corrections, 10 runs: 2 s each on 4 vCPUs (Intel Xeon), summing to 20 s.", "Its runs, timed or not, include those on the perfect crystal, and any on an element, but not those behind its hull of competing phases."]}}